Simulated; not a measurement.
{"material": "amorphous Zr₂Al₂O₇", "defect": "In in place of Al", "method": "These results are calculated by density functional theory, in the hybrid HSE06 unless a key names another functional. The film is modelled by 6 periodic cells, with no surface, which were chosen from 8 for a low energy and a wide gap. First the learned potential PET-MAD-S 1.6 quenched them from the melt at about 60 K/ps, with springs to keep hot anions from pairing. r²SCAN then aged each by keeping whichever of over 100 local disturbances lowered it, and r²SCAN+rVV10 relaxed it to zero stress. Plain r²SCAN then relaxed its atoms once more. Each site is a random Al atom of a cell. The film only relaxes about the defect, and isn't melted or annealed with it, so an impurity that was there during growth may be bonded otherwise. Our plane-wave PAW DFT code relaxed each charge at fixed volume and spin, first in r²SCAN (500 eV) from distorted starts and from the neighbouring charges' structures, and then in HSE06 (450 eV) from the best of those, at Γ. Spin–orbit coupling and zero-point motion are left out. Charged cells have Kumagai and Oba's correction, and vertical levels that of Gake et al., both in our own code, with the film's dielectric constants from perturbation theory in r²SCAN, at Γ in one to three of its cells.", "known_error": "In our tests, mostly on vacancies, H and main-group guests in oxides and nitrides, a site's thermodynamic level in HSE06 moved by 0.05 eV in VASP at the same structures (root mean square), by 0.2 in a cell four times as large, and by 0.2 with 60% more starts, which moved a mean of six sites by 0.1. Most hardly moved, and a few by 1 eV or more. Those starts moved HSE06's vertical levels by 0.4 eV, and formation energies in both HSE06 and r²SCAN by 0.2, apart from two sites in Si₃N₄. Where we compared them, HSE06's gaps of such cells lay from about 1.5 eV under measured ones (SiO₂ and AlN) to about 1 over (Nb₂O₅), so whether a level near an edge is in a real film's gap isn't settled.", "check_against_measurements": "In HSE06, eleven vertical levels in amorphous oxides were 0.9 eV from measured absorption, photoemission and detrapping energies (root mean square), which misses our bar of 0.6, though an absorption also has the attraction that these leave out. The error in a change was 1.2 eV, against 2.1 for predicting none. HSE06's thermodynamic levels in two silicate glasses failed against redox potentials in melts: under 80% of pairs were in order, and changes were worse than predicting none. A melt compensates each charge and these cells don't, and the errors follow the defect's charge, by about 1 eV for each unit.", "definitions": "A level is the Fermi level at which two relaxed charges are equal in energy, whatever barrier lies between them. A vertical level keeps the atoms of its first charge, and has no attraction between electron and hole. Each method's edges are its own highest filled and lowest empty levels of the same cell with nothing added. They can be tail states, and they and the film's own traps can lie on the miscoordinated atoms that a fast quench leaves. U is the level at which a charge gains an electron less that at which it loses one. It is given only at sites where every carrier is on or beside the defect, and the spin on the In changes in both steps with no bond between anions made or broken, so its mean needn't be the difference of the mean levels. A carrier counts as spread if under about half of it lies in a sphere of 15 atoms' volume. So small a cell can't hold a shallow, hydrogen-like state. A state with no unpaired electron is spin-restricted. Each method has its own state of each charge, which is the lowest that it found, except that one with a spread carrier has to be 0.7 eV lower to count, and one with a carrier trapped elsewhere 0.5 eV. Charges that weren't tried can be lower, as the film itself can trap further carriers. A bond is any contact within 0.45 Å of the covalent radii's sum that no third atom bridges at over 80°. Formation energies have the Fermi level at the method's own valence edge, and exchange atoms with tetragonal In and fcc Al. They leave out what the glass itself gained, where undoing the defect shows a gain. If the In held all the change, its formal valence would be the charge plus 3. An atom's spin or share is that in its Voronoi cell.", "charges_tried": ["+1", "0", "−1", "−2"], "site": "4 of 6", "place_angstrom": [7.28, 7.01, 9.49], "bonds_of_the_Al_that_was_there_in_r2scan": "O at 1.72, O at 1.77, O at 1.78, O at 1.79 Å", "the_host_cells_atoms_by_number_of_bonds_in_r2scan": {"Al": {"4": 10, "5": 8, "6": 2}, "O": {"2": 2, "3": 54, "4": 13, "5": 1}, "Zr": {"5": 1, "6": 8, "7": 10, "8": 1}}, "structure_before_relaxing_made_from_the_r2scan_host": {"lattice_angstrom": [[10.825, 0.363, -0.146], [0.36, 10.8, 0.11], [-0.147, 0.114, 10.931]], "positions_angstrom": {"Al1": [8.62, 1.6, 8.9], "Al2": [7.58, 10.21, 0.3], "Al3": [9.9, 3.07, 6.56], "Al4": [2.55, 7.29, 1.94], "Al5": [4.23, 2.61, 1.33], "Al6": [7.4, 5.77, 1.21], "Al7": [0.47, 0.32, 7.69], "Al8": [0.63, 0.97, 4.49], "Al9": [3.41, 1.1, 4.15], "Al10": [5.43, 6.5, 3.53], "Al11": [4.3, 4.5, 7.26], "Al12": [2.96, 9.18, 3.81], "Al13": [6.0, 3.12, 3.83], "Al14": [-0.04, 1.85, 0.77], "Al15": [7.26, 8.46, 2.86], "Al16": [5.66, 9.37, 5.38], "Al17": [8.4, 4.58, 8.65], "Al18": [2.14, 2.72, 6.81], "Al19": [8.94, 8.15, 7.1], "O20": [10.21, 2.54, 4.97], "O21": [6.53, 9.32, 1.5], "O22": [3.67, 8.76, 9.24], "O23": [0.43, 10.71, 1.55], "O24": [4.21, 10.71, 0.08], "O25": [4.81, 0.51, 8.17], "O26": [4.79, 2.16, 4.75], "O27": [2.15, 1.82, 5.27], "O28": [8.53, 4.0, 7.0], "O29": [3.69, 6.69, 3.3], "O30": [4.61, 6.11, 6.29], "O31": [0.76, 6.1, 5.64], "O32": [2.18, 10.78, 3.63], "O33": [6.29, 4.76, 0.22], "O34": [-0.23, 4.74, 3.29], "O35": [3.4, 4.2, 1.33], "O36": [8.05, 9.9, 3.7], "O37": [4.32, 10.17, 4.61], "O38": [8.63, 4.89, 4.64], "O39": [10.26, 11.22, 3.91], "O40": [4.17, 5.38, 8.77], "O41": [3.5, 7.03, 0.4], "O42": [6.34, 9.62, 10.0], "O43": [1.32, 6.0, 1.52], "O44": [7.97, 8.26, 8.53], "O45": [9.11, 2.29, 1.45], "O46": [7.23, 1.41, 7.67], "O47": [8.36, 7.0, 5.92], "O48": [5.66, 8.69, 7.03], "O49": [9.15, 9.68, 1.04], "O50": [2.59, 8.17, 5.22], "O51": [3.8, 2.76, 7.63], "O52": [1.46, 5.86, 9.66], "O53": [1.82, 1.6, 0.18], "O54": [6.36, 6.85, 2.08], "O55": [3.65, 8.99, 2.11], "O56": [10.57, 7.65, 7.48], "O57": [10.7, 8.15, 10.39], "O58": [1.82, 1.35, 8.07], "O59": [0.53, 3.49, 7.22], "O60": [8.59, 10.71, 9.57], "O61": [8.31, 6.47, 10.85], "O62": [1.35, 8.34, 2.83], "O63": [5.57, 7.18, 9.95], "O64": [4.28, 2.88, 10.47], "O65": [8.04, 4.44, 2.07], "O66": [5.87, 3.84, 6.74], "O67": [10.41, 8.63, 4.76], "O68": [6.79, 1.08, 0.3], "O69": [8.05, 3.19, 9.64], "O70": [8.78, 9.86, 6.69], "O71": [3.44, 1.49, 2.39], "O72": [2.33, 7.25, 7.62], "O73": [7.53, 2.31, 4.31], "O74": [1.0, 10.54, 6.13], "O75": [5.95, 4.93, 4.22], "O76": [0.12, 3.72, 0.63], "O77": [2.59, 4.58, 6.71], "O78": [10.08, 1.5, 10.01], "O79": [9.78, 1.59, 7.48], "O80": [2.48, 4.45, 4.0], "O81": [8.9, 7.62, 2.83], "O82": [6.11, 8.03, 4.27], "O83": [0.55, 2.24, 2.78], "O84": [1.88, 9.37, 0.04], "O85": [9.94, 5.39, 8.88], "O86": [7.17, 5.76, 8.25], "O87": [0.75, 9.53, 8.53], "O88": [5.77, 2.88, 2.13], "O89": [6.55, 10.82, 5.9], "Zr90": [4.49, 7.41, 8.03], "Zr91": [0.79, 5.48, 7.75], "Zr92": [1.76, 7.99, 9.61], "Zr93": [8.18, 0.37, 4.97], "Zr94": [7.35, 2.85, 0.66], "Zr95": [2.52, 10.81, 1.46], "Zr96": [4.41, 5.19, -0.19], "Zr97": [9.41, 3.4, 3.21], "Zr98": [10.46, 10.26, 10.58], "Zr99": [5.48, 1.82, 6.74], "Zr100": [9.79, 6.57, 4.32], "Zr101": [1.53, 4.06, 2.33], "Zr102": [7.21, 5.27, 6.0], "Zr103": [2.76, 5.99, 5.14], "Zr104": [10.26, 9.55, 2.82], "Zr105": [10.56, 6.12, 10.76], "Zr106": [4.77, 8.91, 11.19], "Zr107": [3.39, 1.39, 9.45], "Zr108": [0.95, 8.51, 6.37], "Zr109": [7.04, 10.16, 8.16], "In110": [7.28, 7.01, 9.49]}}, "gap_in_hse06_ev": 5.17, "gap_in_r2scan_ev": 4.0, "levels": [{"charges": "+1/0", "above_valence_edge_in_hse06_ev": 0.94, "below_conduction_edge_in_hse06_ev": 4.24, "above_valence_edge_in_r2scan_ev": 0.22, "notes_on_hse06": ["Here a carrier lies mainly on the film's atoms beyond the defect's first neighbours at charge +1, in a trap that the film has anyway or that the defect made."]}, {"charges": "0/−1", "above_valence_edge_in_hse06_ev": 4.02, "below_conduction_edge_in_hse06_ev": 1.15, "above_valence_edge_in_r2scan_ev": 3.23}, {"charges": "−1/−2", "above_valence_edge_in_hse06_ev": 3.69, "below_conduction_edge_in_hse06_ev": 1.48, "above_valence_edge_in_r2scan_ev": 2.9}, {"charges": "0/−2", "above_valence_edge_in_hse06_ev": 3.86, "below_conduction_edge_in_hse06_ev": 1.32, "above_valence_edge_in_r2scan_ev": 3.06}], "vertical_levels": [{"from_charge": "−1", "to_charge": "0", "above_valence_edge_in_hse06_ev": 2.59, "below_conduction_edge_in_hse06_ev": 2.59}, {"from_charge": "−1", "to_charge": "−2", "above_valence_edge_in_hse06_ev": 4.93, "below_conduction_edge_in_hse06_ev": 0.24}, {"from_charge": "−2", "to_charge": "−1", "above_valence_edge_in_hse06_ev": 2.48, "below_conduction_edge_in_hse06_ev": 2.69}], "u_by_charge_in_hse06_ev": {"−1": -0.33}, "states_in_hse06": [{"charge": "+1", "unpaired_electrons": 1, "carriers": "some trapped elsewhere in the film", "lowest_of_the_charges_tried_at_fermi_levels": "below 0.94 eV", "formation_energy_in_r2scan_ev": 3.85, "correction_included_in_hse06_ev": 0.25, "bonds_of_the_added_In": "O at 2.04, O at 2.04, O at 2.15, O at 2.24, O at 2.34 Å", "atoms_with_most_spin": [{"atom": "O80", "spin": 0.82, "from_the_added_atom_angstrom": 7.5, "bonds": "Zr at 2.11, Zr at 2.16 Å"}, {"atom": "O29", "spin": 0.16, "from_the_added_atom_angstrom": 6.4, "bonds": "Al at 1.78, Al at 1.96, Zr at 2.18 Å"}], "other_minima": [{"uncorrected_energy_over_this_in_hse06_ev": 0.69, "unpaired_electrons": 1}, {"uncorrected_energy_over_this_in_hse06_ev": 0.79, "unpaired_electrons": 1}], "unpaired_electrons_tried_in_either_method": [1], "starts": {"HSE06": 3, "r²SCAN": 13}, "largest_force_ev_per_angstrom": 0.013, "relaxed_positions_of_atoms_that_moved_over_0.15_angstrom": {"Al2": [7.49, 10.27, 0.67], "Al6": [7.51, 5.79, 1.62], "Al10": [5.28, 6.43, 3.55], "Al11": [4.28, 4.57, 7.49], "Al14": [0.08, 1.86, 0.53], "Al15": [7.23, 8.52, 3.12], "Al17": [8.24, 4.63, 8.74], "Al19": [8.63, 8.08, 6.94], "O21": [6.51, 9.18, 1.67], "O22": [4.0, 8.42, 9.18], "O24": [4.2, 10.51, 0.01], "O29": [3.51, 6.64, 3.48], "O30": [4.63, 6.19, 6.54], "O33": [6.64, 4.69, 0.19], "O34": [-0.27, 4.81, 3.13], "O38": [8.86, 4.78, 4.82], "O39": [10.21, 11.42, 3.85], "O40": [4.37, 5.44, 9.03], "O42": [6.6, 9.61, 10.18], "O44": [7.6, 8.16, 8.34], "O45": [9.36, 2.47, 1.36], "O47": [8.11, 6.99, 5.7], "O50": [2.41, 8.26, 5.23], "O52": [1.37, 6.02, 9.59], "O53": [1.88, 1.45, 0.07], "O54": [5.82, 6.39, 1.9], "O56": [10.24, 7.59, 7.29], "O57": [10.25, 8.15, 10.24], "O60": [8.74, 10.64, 9.32], "O61": [8.64, 6.3, 11.37], "O62": [1.36, 8.51, 2.74], "O63": [5.9, 7.18, 10.34], "O64": [4.33, 2.74, 10.53], "O65": [7.92, 4.26, 2.37], "O67": [10.33, 8.57, 4.5], "O68": [6.89, 1.11, 0.48], "O72": [1.98, 7.23, 7.45], "O76": [0.45, 3.69, 0.56], "O77": [2.58, 4.65, 6.86], "O78": [10.14, 1.47, 9.86], "O80": [2.63, 4.64, 4.12], "O81": [8.26, 7.1, 2.86], "O82": [5.91, 8.04, 4.23], "O83": [0.72, 2.4, 2.93], "O84": [1.84, 9.16, 0.0], "O85": [9.81, 5.44, 8.97], "O86": [7.02, 5.73, 8.06], "Zr90": [5.5, 7.2, 8.26], "Zr91": [0.61, 5.55, 7.75], "Zr92": [2.12, 7.95, 9.44], "Zr94": [7.49, 2.91, 0.72], "Zr96": [4.79, 5.31, 0.1], "Zr98": [10.52, 10.22, 10.41], "Zr103": [2.76, 6.24, 5.49], "Zr104": [10.34, 9.81, 2.76], "Zr106": [4.82, 8.76, 11.26], "Zr108": [0.69, 8.5, 6.34], "In110": [8.11, 7.96, 10.31]}}, {"charge": "0", "unpaired_electrons": 0, "lowest_of_the_charges_tried_at_fermi_levels": "above 0.94 eV and below 3.86 eV", "formation_energy_in_r2scan_ev": 4.07, "bonds_of_the_added_In": "O at 2.04, O at 2.04, O at 2.15, O at 2.26, O at 2.37 Å", "unpaired_electrons_tried_in_either_method": [0], "starts": {"HSE06": 1, "r²SCAN": 12}, "largest_force_ev_per_angstrom": 0.01, "relaxed_positions_of_atoms_that_moved_over_0.15_angstrom": {"Al2": [7.52, 10.27, 0.64], "Al6": [7.52, 5.78, 1.6], "Al11": [4.29, 4.57, 7.48], "Al14": [0.08, 1.85, 0.57], "Al15": [7.26, 8.53, 3.09], "Al17": [8.26, 4.64, 8.73], "Al19": [8.64, 8.08, 6.93], "O21": [6.53, 9.19, 1.65], "O22": [4.0, 8.41, 9.16], "O24": [4.22, 10.53, -0.03], "O29": [3.58, 6.83, 3.47], "O30": [4.66, 6.17, 6.52], "O33": [6.64, 4.69, 0.19], "O34": [-0.29, 4.8, 3.12], "O38": [8.84, 4.76, 4.8], "O39": [10.23, 11.39, 3.82], "O40": [4.38, 5.44, 9.03], "O42": [6.62, 9.6, 10.15], "O44": [7.61, 8.15, 8.33], "O45": [9.33, 2.44, 1.37], "O47": [8.12, 6.98, 5.7], "O50": [2.38, 8.22, 5.23], "O52": [1.4, 5.99, 9.61], "O53": [1.89, 1.44, 0.06], "O54": [5.84, 6.4, 1.89], "O56": [10.24, 7.59, 7.31], "O57": [10.29, 8.14, 10.25], "O60": [8.76, 10.63, 9.3], "O61": [8.66, 6.29, 11.35], "O62": [1.39, 8.49, 2.71], "O63": [5.91, 7.18, 10.32], "O64": [4.33, 2.75, 10.52], "O65": [7.91, 4.26, 2.36], "O67": [10.33, 8.56, 4.47], "O68": [6.9, 1.1, 0.42], "O72": [1.96, 7.23, 7.48], "O76": [0.43, 3.67, 0.57], "O77": [2.58, 4.66, 6.88], "O80": [2.45, 4.61, 4.14], "O81": [8.28, 7.11, 2.83], "O83": [0.7, 2.35, 2.93], "O84": [1.86, 9.17, -0.02], "O85": [9.83, 5.44, 8.98], "O86": [7.03, 5.73, 8.05], "Zr90": [5.5, 7.19, 8.24], "Zr91": [0.62, 5.55, 7.76], "Zr92": [2.12, 7.93, 9.44], "Zr94": [7.49, 2.9, 0.71], "Zr96": [4.79, 5.31, 0.09], "Zr98": [10.55, 10.21, 10.4], "Zr101": [1.65, 4.13, 2.44], "Zr103": [2.72, 6.13, 5.37], "Zr104": [10.36, 9.78, 2.74], "Zr105": [10.68, 6.03, 10.83], "Zr106": [4.83, 8.77, 11.24], "Zr108": [0.7, 8.48, 6.33], "In110": [8.15, 7.94, 10.28]}}, {"charge": "−1", "unpaired_electrons": 1, "carriers": "on or beside the defect", "formation_energy_in_r2scan_ev": 7.3, "correction_included_in_hse06_ev": -0.07, "bonds_of_the_added_In": "O at 2.10, O at 2.11, O at 2.32, O at 2.49, Al at 2.82 Å", "atoms_with_most_spin": [{"atom": "In110", "spin": 0.42}], "unpaired_electrons_tried_in_either_method": [1], "starts": {"HSE06": 2, "r²SCAN": 20}, "largest_force_ev_per_angstrom": 0.028, "relaxed_positions_of_atoms_that_moved_over_0.15_angstrom": {"Al6": [7.56, 5.73, 1.62], "Al11": [4.26, 4.59, 7.49], "Al14": [0.1, 1.84, 0.57], "Al17": [8.26, 4.64, 8.78], "Al19": [8.61, 8.1, 6.94], "O21": [6.65, 9.17, 1.47], "O22": [3.92, 8.39, 9.15], "O23": [0.53, 10.8, 1.45], "O24": [4.19, 10.58, 0.0], "O25": [4.73, 0.51, 8.04], "O28": [8.48, 3.96, 7.16], "O29": [3.61, 6.88, 3.51], "O30": [4.63, 6.19, 6.54], "O33": [6.64, 4.66, 0.23], "O35": [3.56, 4.22, 1.44], "O36": [8.21, 9.91, 3.64], "O38": [8.85, 4.79, 4.85], "O39": [10.23, 11.46, 3.84], "O40": [4.39, 5.43, 9.04], "O42": [6.3, 9.77, 9.98], "O44": [7.56, 8.17, 8.32], "O45": [9.39, 2.5, 1.39], "O47": [8.09, 7.0, 5.7], "O49": [9.31, 9.66, 1.07], "O50": [2.37, 8.26, 5.26], "O53": [1.9, 1.45, 0.04], "O54": [5.88, 6.39, 1.9], "O56": [10.2, 7.59, 7.33], "O57": [10.57, 8.07, 10.31], "O61": [8.77, 6.04, 11.39], "O62": [1.43, 8.5, 2.72], "O63": [5.85, 7.18, 10.32], "O64": [4.35, 2.71, 10.52], "O65": [7.86, 4.21, 2.46], "O67": [10.34, 8.58, 4.49], "O68": [7.05, 1.03, 0.45], "O72": [1.92, 7.25, 7.52], "O73": [7.53, 2.31, 4.48], "O76": [0.54, 3.62, 0.62], "O77": [2.55, 4.67, 6.9], "O80": [2.5, 4.64, 4.17], "O81": [8.31, 7.09, 2.8], "O82": [6.03, 8.11, 4.15], "O83": [0.72, 2.36, 3.04], "O85": [9.82, 5.46, 9.0], "O86": [7.03, 5.74, 8.09], "Zr90": [5.46, 7.22, 8.27], "Zr91": [0.6, 5.55, 7.77], "Zr92": [2.05, 7.89, 9.51], "Zr94": [7.51, 2.85, 0.75], "Zr96": [4.81, 5.35, 0.1], "Zr97": [9.54, 3.37, 3.31], "Zr98": [10.59, 10.19, 10.47], "Zr101": [1.68, 4.1, 2.5], "Zr103": [2.73, 6.17, 5.41], "Zr104": [10.42, 9.83, 2.78], "Zr105": [10.78, 5.97, 10.87], "Zr108": [0.68, 8.49, 6.37], "Zr109": [6.9, 10.22, 8.12], "In110": [8.28, 7.74, 10.26]}}, {"charge": "−2", "unpaired_electrons": 0, "carriers": "on or beside the defect", "lowest_of_the_charges_tried_at_fermi_levels": "above 3.86 eV", "formation_energy_in_r2scan_ev": 10.2, "correction_included_in_hse06_ev": 0.09, "bonds_of_the_added_In": "O at 2.30, O at 2.32, O at 2.38, Al at 2.78 Å", "unpaired_electrons_tried_in_either_method": [0, 2], "starts": {"HSE06": 1, "r²SCAN": 33}, "largest_force_ev_per_angstrom": 0.022, "relaxed_positions_of_atoms_that_moved_over_0.15_angstrom": {"Al2": [7.73, 10.11, 0.25], "Al6": [7.56, 5.67, 1.67], "Al9": [3.53, 1.26, 4.16], "Al11": [4.24, 4.6, 7.49], "Al13": [6.25, 3.25, 3.7], "Al14": [0.09, 1.85, 0.53], "Al16": [5.5, 9.45, 5.31], "Al17": [8.25, 4.65, 8.8], "Al19": [8.59, 8.11, 6.94], "O20": [10.4, 2.66, 5.1], "O21": [6.66, 9.14, 1.44], "O22": [3.9, 8.44, 9.19], "O23": [0.52, 10.83, 1.39], "O25": [4.71, 0.55, 8.04], "O26": [4.9, 2.29, 4.67], "O28": [8.49, 3.98, 7.17], "O29": [3.61, 6.86, 3.49], "O30": [4.6, 6.2, 6.53], "O32": [1.9, 10.65, 3.56], "O33": [6.63, 4.64, 0.25], "O35": [3.58, 4.21, 1.45], "O37": [4.18, 10.28, 4.53], "O38": [8.84, 4.79, 4.87], "O39": [10.16, 11.55, 3.87], "O40": [4.36, 5.44, 9.03], "O42": [6.28, 9.78, 9.97], "O43": [1.42, 5.92, 1.66], "O44": [7.37, 8.2, 8.16], "O45": [9.38, 2.54, 1.38], "O47": [8.1, 7.02, 5.68], "O48": [5.41, 8.87, 6.93], "O49": [9.36, 9.68, 1.12], "O50": [2.37, 8.25, 5.24], "O53": [1.92, 1.5, 0.03], "O54": [5.88, 6.36, 1.91], "O56": [10.18, 7.59, 7.35], "O57": [10.93, 8.07, 10.44], "O61": [8.83, 5.83, 11.52], "O62": [1.4, 8.4, 2.66], "O63": [5.77, 7.18, 10.31], "O64": [4.35, 2.74, 10.52], "O65": [7.73, 4.11, 2.56], "O67": [10.34, 8.61, 4.49], "O68": [7.11, 0.98, 0.42], "O72": [1.91, 7.25, 7.53], "O73": [7.59, 2.33, 4.51], "O76": [0.57, 3.61, 0.62], "O77": [2.53, 4.67, 6.87], "O78": [10.12, 1.44, 9.87], "O80": [2.49, 4.62, 4.17], "O81": [8.27, 7.06, 2.83], "O82": [5.99, 8.15, 4.13], "O83": [0.7, 2.32, 3.04], "O84": [1.97, 9.42, -0.13], "O85": [9.81, 5.46, 9.02], "O86": [7.03, 5.76, 8.11], "O88": [5.81, 2.64, 2.11], "O89": [6.5, 10.87, 5.75], "Zr90": [5.37, 7.27, 8.24], "Zr91": [0.59, 5.55, 7.8], "Zr92": [2.0, 7.87, 9.54], "Zr94": [7.49, 2.8, 0.73], "Zr96": [4.8, 5.36, 0.09], "Zr97": [9.53, 3.32, 3.35], "Zr98": [10.58, 10.15, 10.47], "Zr101": [1.68, 4.04, 2.5], "Zr103": [2.71, 6.16, 5.38], "Zr104": [10.51, 9.9, 2.8], "Zr105": [10.76, 5.96, 10.89], "Zr108": [0.67, 8.49, 6.38], "Zr109": [6.83, 10.22, 8.11], "In110": [8.11, 7.65, 10.27]}}]}